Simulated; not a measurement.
{"what": "Modifying a surface, as before an etch: NH₂ replaced by Br, on a rearranged form of amorphous Si₃N₄ with NH₂ and NH", "coverage": "2 exchanges in the cell, which is 1.7 per nm²", "series": "The coverage changes, through 1, 2 and 3 in the cell.", "method": "Plane-wave PAW DFT in our DFT code, with a smooth cutoff centred on 570 eV, a Γ-centred 2×2 mesh, a dipole correction, and Gaussian smearing of 0.02 eV, extrapolated to zero. Slabs and gases were relaxed in r²SCAN+rVV10. RPBE, rev-vdW-DF2 and HSE06 are single points on the r²SCAN+rVV10 structures and lattice, and of those only rev-vdW-DF2 has dispersion. The cell keeps the untreated lattice, so a modified layer can be strained. Energies have no zero-point, thermal or spin–orbit terms, and none is a barrier. Each slab's energy had a search for lower electronic states, spin-polarised ones included (a lighter one in HSE06). Each gas is the lowest of a few shapes, in each functional's own lowest spin, which needn't be the measured ground state.", "starting_surface": "H₂₈N₄₆Si₃₁, over 116.4 Å². The slab was cut from a glass that learned NEP potentials quenched from the melt, and that r²SCAN+rVV10 relaxed to zero stress. Its lower part is held, and the cut bonds there are capped with H. The learned PET-MAD-S 1.6 annealed both the glass and the slab's top, and r²SCAN+rVV10 then chose among several forms. This is one patch of 1.2 nm² of one glass, whose sites differ from each other and from other patches'. Its top has tetrahedra that share an edge, which may be unusually reactive. All that, and any count in its name, describes the surface as it was first made. A further search with nothing added, on learned potentials and then in DFT, found a rearranged form, which is the start here. Its energy against the first, in eV a cell, is -2.94 in r²SCAN+rVV10, -3.68 in RPBE and -2.88 in rev-vdW-DF2. Back bonds broken: 8 Si–N. New ones: 6 Si–N. It has 4 more NH and 2 fewer NH₂. Pairs of tetrahedra that share an edge, which may be unusually reactive: 7, against 5 at first. Atoms other than H, N, O, S and halogens that lie over 1.2 Å from the first places that they best match: 5 Si (up to 2.5 Å; 2 lifted, by up to 2.4). Its top, from which heights count, lies 0.6 Å above the first form's. A real surface needn't have this form.", "search": "Basin hopping with short anneals, on the learned potentials PET-MAD-XS and PET-MAD-S (1.6), which have no spin, tried 4,520 structures, with the added atoms on the surface, in its bonds and beneath it. The lowest from a search that began on the surface as it was first made was a start and a candidate too. The lowest structures at a neighbouring coverage (after a further search) and with other added elements were also tried here, first on a learned potential. The surface's own atoms could move, but none was added or lost beyond the exchange, which fixes only the net composition. A structure didn't count if a molecule had come off (but for a hydride that hydrogen bonds hold), if two like added atoms had bonded, if one lay among the held atoms, or if it stood over 6 Å above the starting top. DFT calculated 18 of them and relaxed 10, with PET-MAD-S choosing the optimiser's steps. The lowest in this cell needn't be the real surface's form, nor one that it can reach.", "known_errors": "This surface's values haven't been checked against measurements. On elemental metals, r²SCAN+rVV10 overbound 14 measured adatoms by a mean 12% of their bonds (0.41 eV), and RPBE erred by 5%. Against nine measured enthalpies of reactions among main-group gases, the bare electronic energies were off by a mean 2% (0.16 eV) in r²SCAN+rVV10, 8% in RPBE, 5% in rev-vdW-DF2 and 2% in HSE06. Against four of tungsten's fluorides, which also lack spin–orbit coupling, r²SCAN+rVV10 overbound by a mean 7% (0.9 eV). Removal energies haven't been checked against measurements, and aren't etch rates. They can jump by several eV between coverages, with how well the hole heals. Of about 1,600 whose remaining atoms another calculation also reached, a fifth were over 10% lower with the rest in its lowest known form. RPBE's removal energies can be far below the others'. In one test each on Si, TiN and HfO₂, relaxing the slabs in RPBE at its own volume raised them by 1, 5 and 19% (up to 0.65 eV), which closed under a fifth of that difference. A second search, twice as hard and from another seed, ended over 0.05 eV a cell above or below the first in 3 of 78 plain overlayers, and in 33 of 76 rebuilt layers. Those 33 differed by a median 3% of the mean reaction energy (0.04 eV), and four by over 10%. On the same structures and one k-point, VASP differed from our DFT code by a mean 0.7% in both 173 reaction energies (0.01 eV) and 100 removal energies (0.03 eV).", "lowest_structure_in_r²SCAN+rVV10": "The added atoms lie on the surface, and break none of its back bonds.", "reaction_energies_eV (negative is downhill)": [{"reaction": "NH₂(surface) + HBr(g) → Br(surface) + NH₃(g)", "mean_from_the_starting_surface": {"r²SCAN+rVV10": -0.44, "RPBE": -0.46, "rev-vdW-DF2": -0.42, "HSE06": -0.43}, "methods_on_its_sign": "they agree", "mean_from_1_to_2_in_the_cell": {"r²SCAN+rVV10": -0.32, "RPBE": -0.33, "rev-vdW-DF2": -0.31, "HSE06": -0.3}}, {"reaction": "NH₂(surface) + 1/2 Br₂(g) → Br(surface) + 1/2 N₂(g) + H₂(g)", "mean_from_the_starting_surface": {"r²SCAN+rVV10": 0.03, "RPBE": -0.13, "rev-vdW-DF2": -0.03, "HSE06": 0.13}, "methods_on_its_sign": "they disagree"}], "the_modified_layer": {"about": "All in r²SCAN+rVV10, as means over each group. For the surface's own atoms, two numbers are the values before and after the modification. Bonds are judged by distance. A back bond joins two of the starting surface's atoms, other than H and terminal groups, and counts as broken once it's 25% longer or another atom has gone into it. ICOHP (more negative for a stronger covalent bond, and not a bond energy) and the bond order ICOBI come from our DFT code's own, still provisional projection, and compare only between bonds of the same elements. Bader's charges are left out where their basins are in doubt. Löwdin's depend on the projection, and show only trends.", "added_atoms": [{"atoms": "2 Br, bonded to 1 Si", "height_over_those_Å": 1.55, "Bader_charge_e": -0.75, "Löwdin_charge_e": -0.25, "Br–Si": {"length_Å": 2.247, "ICOHP_eV": -6.45, "ICOBI": 0.83}}], "lowest_and_highest_added_atom_over_the_starting_top_Å": [-0.64, -0.34], "mean_distance_to_the_nearest_like_added_atom_Å": {"Br": 3.77}, "the_surface's_atoms": [{"atoms": "2 Si, bonded to 1 Br of the added atoms", "rise_Å": 0.0, "Bader_charge_e": [3.2, 3.1], "change_of_Löwdin_charge_e": -0.14, "back_bonds_an_atom": {"before": 3.0, "kept": 3.0}, "kept_back_bonds": {"to": "N", "length_Å": [1.746, 1.729], "ICOHP_eV": [-7.88, -8.0], "ICOBI": [0.788, 0.828]}}], "broken_back_bonds_in_the_cell": 0}, "levels_eV": {"about": "The edges are the highest filled and lowest empty levels on the mesh, from the vacuum over the top face. The whole slab's are often states of its untreated back, so the upper half's take only levels with a third or more of their weight above about the starting slab's middle, and can jump by 1 eV or more as a level crosses that share. They are a thin slab's, which may be surface states, and aren't the bulk's ionisation energy or electron affinity.", "edges": {"r²SCAN+rVV10": {"before": {"whole_slab": [-4.54, -0.8], "upper_half": [-4.82, -0.8]}, "after": {"whole_slab": [-5.27, -1.38], "upper_half": [-5.28, -1.38]}}, "HSE06": {"before": {"whole_slab": [-5.15, -0.81], "upper_half": [-5.43, -0.81]}, "after": {"whole_slab": [-5.88, -1.25], "upper_half": [-5.89, -1.25]}}}, "rise_of_the_vacuum_level_over_the_held_atoms'_potential": {"r²SCAN+rVV10": 0.74, "RPBE": 0.73, "rev-vdW-DF2": 0.71, "HSE06": 0.75}}, "other_structures": {"others_that_r²SCAN+rVV10_relaxed_to_within_0.01_to_0.2_eV_a_cell": 2, "some_with_other_sites_or_bonds (which needn't be the next lowest)": [{"r²SCAN+rVV10_energy_above_this_one_eV_a_cell": 0.43, "added_atoms": "2 Br bonded to 1 Si. Broken bonds of the surface's own: 1. New ones: 1."}]}, "structure": {"about": "Relaxed in r²SCAN+rVV10, in Cartesian Å, and without its 69 deepest atoms.", "cell": [[10.728, 0.0, 0.0], [0.593, 10.854, 0.0], [0.0, 0.0, 29.0]], "added": ["Br 9.13 10.35 11.79", "Br 0.77 1.81 11.48"], "others": ["H 4.58 2.32 11.31", "H 6.04 9.93 11.28", "H 1.95 5.03 10.99", "N 3.88 1.84 10.75", "H 9.09 2.88 10.58", "H 2.89 10.50 10.54", "N 6.28 10.39 10.41", "Si 2.46 2.70 10.28", "N 2.23 4.41 10.25", "H 7.65 3.60 10.16", "H 5.68 8.21 10.00", "Si 7.96 10.20 9.89", "N 8.52 3.21 9.81", "Si 4.34 0.47 9.77", "N 3.41 10.49 9.66", "H 8.72 5.58 9.44", "N 5.97 7.84 9.11", "H 10.12 4.20 8.98", "N 8.69 8.88 8.97", "N 7.46 0.66 8.88", "N 8.58 6.12 8.59", "Si 1.70 4.39 8.58", "Si 7.62 7.56 8.57", "N 2.22 2.66 8.56", "Si 8.35 2.07 8.54", "Si 2.52 9.81 8.35", "N 10.76 4.65 8.32", "N 0.81 10.08 8.28", "N 4.71 1.05 8.18", "N 3.07 8.12 8.16"]}, "run_times": ["r²SCAN+rVV10 relaxation of the starting surface in our DFT code, with other functionals' single points, 2 runs (105 atoms): 274 to 1,083 s each on 16 vCPUs (AMD EPYC).", "r²SCAN+rVV10 relaxations of a gas in our DFT code, with other functionals' single points, 5 runs (2 to 4 atoms): 29 to 321 s each on 8 vCPUs (AMD EPYC).", "relaxations with the treatment undone, on the learned potential PET-MAD-S (1.6): 630 s on 16 vCPUs (AMD EPYC 9755).", "HSE06 single points in our DFT code, from r²SCAN+rVV10's states, 2 runs (101 to 105 atoms): 25 to 29 s each on one H100.", "basin hopping on the learned potentials PET-MAD-XS and PET-MAD-S (1.6), 3 runs (101 atoms): 1,209 to 1,527 s each on 16 vCPUs (AMD EPYC, Intel Xeon).", "r²SCAN+rVV10 relaxations of a coverage's candidates in our DFT code, with other functionals' single points, 2 runs (101 atoms): 496 to 1,967 s each on 16 vCPUs (AMD EPYC 9755).", "relaxations with a learned potential, and not DFT, 3 runs (101 atoms): 1 s each on one shared H100.", "a look for atoms to remove, on the learned potential PET-MAD-S (1.6): 2 s on 16 vCPUs (AMD EPYC 9755)."]}